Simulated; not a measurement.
{"formula": "SmTe", "space_group": "Fm-3m", "property": "relaxed structure and ground state", "method": {"name": "PBE+U (U = 5 eV on Sm)", "program": "dft", "in_general": "The crystal is relaxed with density functional theory in a plane-wave PAW code, using PBE+U, with spin. That is PBE, a GGA functional, with Dudarev's U of 5 eV on Sm, 5 eV on Tb and 5 eV on Tm. DFT starts from a learned potential's guess (PET-MAD or PET-OMat) where that lies near the starting structure, and from the starting structure too where the guess goes far. A few collinear magnetic orders are tried wherever a moment survives, and the relaxation keeps the starting symmetry unless such an order, or an order of the orbitals, lowers it. All this is at 0 K, for perfectly ordered crystals, without zero-point energy, spin–orbit coupling or long-range dispersion forces.", "caveats": ["The formation energy may be measured from another state of elemental Sm than the real one, which is trivalent (Temmerman et al., arXiv:cond-mat/0610263). With 4f in the valence, our tests mostly made that metal partly or wholly divalent.", "Sm's 4f electrons are in the valence, without spin–orbit coupling or multiplets, so its moment is a spin moment alone. The real Sm²⁺ ion has no moment in its ground state, since its orbital moment cancels its spin. So the magnetic order here isn't real, though in our tests with r²SCAN+U it moved the gap by 0.5 eV.", "Spin–orbit coupling, which is left out, may narrow or close this gap. In our tests on 257 tellurides, pooled over methods from PBE and r²SCAN to hybrids and G₀W₀, it took 0.2 eV off the gap in the median, and up to 0.6.", "The U of 5 eV was chosen here among published values, partly by the measured gaps of the lanthanides' sesquioxides, of which this crystal isn't one.", "Its ground states have the 4f electrons of Sm in the valence, without multiplets, so a moment is a spin moment alone. The real Sm²⁺ ion has no moment in its ground state, since its orbital moment cancels its spin. So the magnetic order here isn't real, though in our tests with r²SCAN+U it moved the gap by 0.5 eV."]}, "notes": ["Sm's 4f electrons are in the valence, without spin–orbit coupling or multiplets, so its moment is a spin moment alone. The real Sm²⁺ ion has no moment in its ground state, since its orbital moment cancels its spin. So the magnetic order here isn't real, though in our tests with r²SCAN+U it moved the gap by 0.5 eV.", "The formation energy may be measured from another state of elemental Sm than the real one, which is trivalent (Temmerman et al., arXiv:cond-mat/0610263). With 4f in the valence, our tests mostly made that metal partly or wholly divalent."], "caution": "Some of these results are doubtful; see the notes after them.", "structure": {"cell": {"a": 6.65}, "sites": [["Sm", "4a", 0, 0, 0], ["Te", "4b", 0.5, 0.5, 0.5]], "relaxed_in": "PBE+U (U = 5 eV on Sm)", "starting_structure": "a measured one from the Crystallography Open Database", "before_relaxation": {"space_group": "Fm-3m", "cell": {"a": 6.58}, "sites": [["Sm", "4a", 0, 0, 0], ["Te", "4b", 0.5, 0.5, 0.5]]}}, "values": {"volume_Å3_per_atom": 36.75, "density_g_per_cm3": 6.28, "formation_energy_eV_per_atom": -1.718, "band_gap_eV": 0.3, "least_direct_gap_eV": 0.9, "magnetic_order": "ferromagnetic", "net_spin_moment_μB_per_formula_unit": 6.0, "largest_atomic_spin_moment_μB": 5.91}, "measured": ["Measured at an unlisted temperature: a = 6.580 Å (Miller et al., Proceedings of the Conference of Rare Earth Research, 2nd, Colorado, page 233, 1962; COD 1541234). The relaxed volume is 3.2% larger."], "notes_on_the_results": {"notes": ["Relaxed SmTe: space group Fm-3m, 2 atoms in the primitive cell, 36.75 Å³ per atom, 6.28 g/cm³", "Neighbours: Sm has 6 Te at 3.32 Å [SmTe₆ octahedron]. Te has 6 Sm at 3.32 Å.", "DFT ends in this structure both from the starting structure and from a learned potential's guess.", "Formation energy: −1.718 eV per atom, from rhombohedral Sm (space group R-3m, antiferromagnetic in PBE+U) and trigonal Te (space group P3_121).", "Magnetism: undecided, since the lowest states are too close to rank with confidence. One has opposed spins and no net moment, and the results here are for another, which is ferromagnetic, with a net moment of 6.00 μB per formula unit (μ₀M = 0.951 T). The pairs that Te bridges at over 140° are Sm–Te–Sm at 6.65 Å (180°). The moments within atomic spheres, whose radii are about 0.4 of each atom's shortest bond and so grow with it, are Sm 5.91, Te −0.06 μB.", "This is the lowest state found from four collinear starts. On the structure relaxed from parallel spins, rougher runs with fewer k-points give the states these energies in meV per Sm, by the share of Sm–Sm pairs that are opposed: parallel, 0; half at 4.70 Å and all at 6.65 Å, +0.4; 2/3 at 4.70 Å and 1/3 at 6.65 Å, +4.0; 2/3 at 4.70 Å and none at 6.65 Å, +4.9. With each relaxed and with the full k-points, the best other state lies 0.7 meV per Sm higher. The gap depends on the order: in PBE+U and on the same k-points, the other state, with opposed spins and no net moment, has a gap that is 0.46 eV wider.", "Occupations of the f shells' natural orbitals, out of 1 for each spin, with U = 5 eV on Sm: Sm, majority 1.00 × 3, 0.99 × 3, 0.00 and minority 0.00 × 7.", "These electrons may settle in several states, and this is the lowest that a search found in this cell.", "Band gap (PBE+U): 0.30 eV, indirect, from Γ to X. Both edges belong to the majority spin. The least direct gap within one spin is 0.90 eV, at X. Spin–orbit coupling, which is left out, may narrow or close this gap. In our tests on 257 tellurides, pooled over methods from PBE and r²SCAN to hybrids and G₀W₀, it took 0.2 eV off the gap in the median, and up to 0.6."]}, "run_times": {"this_calculation": ["The learned potential PET-OMat, first guess at the structure, which DFT may not use (2 atoms): 9 s on 4 vCPUs (AMD EPYC).", "PBE+U single point, 13 runs (spin-polarised): from 1 s (2 atoms, 4×4×4 k-mesh, light settings) to 10 s (8 atoms, 64 k-points, light settings) on 4 vCPUs (AMD EPYC), summing to 45 s.", "PBE+U search for the lowest filling of the orbitals, 3 runs (2 atoms, spin-polarised, light settings): from 1 s (3×3×3 k-mesh) to 2 s (4×4×4 k-mesh) on 4 vCPUs (AMD EPYC), summing to 5 s.", "PBE+U relaxation, 5 runs (spin-polarised): from 3 s (2 atoms, 5×5×5 k-mesh, 3 steps) to 27 s (2 atoms, 12×12×12 k-mesh, 8 steps) on 4 vCPUs (AMD EPYC), summing to 55 s.", "PBE+U single point with band energies, 2 runs (2 atoms, 8×8×8 k-mesh, spin-polarised): 3 s (bands at 72 k-points) and 3 s (bands at 5 k-points) on 4 vCPUs (AMD EPYC).", "Together these used 8.0 vCPU-minutes."]}}